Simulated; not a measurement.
{"material": "Al₀.₈₁₂₅Ga₀.₁₈₇₅N/AlN on In₀.₀₆₂₅Al₀.₉₃₇₅N(10−10)", "family": "junctions of wurtzite nitrides and oxides", "design": {"substrate": "In0.0625Al0.9375N", "face": "10-10", "first": "Al0.8125Ga0.1875N", "second": "AlN"}, "junction": "Al₀.₈₁₂₅Ga₀.₁₈₇₅N/AlN on In₀.₀₆₂₅Al₀.₉₃₇₅N(10−10)", "substrate": "In0.0625Al0.9375N", "face": "10-10", "method": "VASP. Each layer is strained to the substrate's lattice and relaxed in r²SCAN+rVV10. Its band edges are HSE06's, plus the shift that spin–orbit coupling gives the valence edge in r²SCAN. A superlattice of the two, relaxed in r²SCAN, lines them up. An alloy's conduction edge is the centre of its lowest unfolded valley.", "check_against_measurements": {"summary": "Against ten measured wurtzite junctions, all with GaN or ZnO as one side, changes in the barrier for holes were worse than predicting none. That comes from ScAlN on GaN, which missed a second-hand value (Jin et al., 2020, as quoted by Lonergan et al., 2026) by 0.79 eV. Our DFT code gives the same barrier within 0.01, and the cause is unchecked. Scandium was left out of these rules after that was seen. The other nine missed by 0.07 on average, where their measured barriers average only 0.11 and none is over 0.25, so they miss the bar too. Of four barriers for electrons, two came out at about half the measured value, and one at over twice it. Larger barriers are unchecked, and the gaps weren't scored.", "properties": {"barrier for electrons": {"bar": "missed, with only four measured junctions against the six needed, which were 0.18 eV off on barriers that average 0.33", "least_change_taken_as_resolved": "0.35 eV"}, "barrier for holes": {"bar": "missed, with an error in a change of 0.25 eV, or 0.09 without one junction with scandium, where predicting no change has 0.17 and the bar is half of that", "least_change_taken_as_resolved": "0.35 eV"}}, "failed": {"barrier for holes, counting one junction with scandium, which was then left out of the family": "an error in a change of 0.25 eV, against a bar of 0.09 and 0.17 for predicting no change"}}, "limits": "The atoms are at rest and the interfaces abrupt. Each layer is taken as coherent and uniform, whether or not it could be grown so. This method's gaps are mostly too small, by up to about 0.3 eV in cubic III–V compounds, 0.5 in cubic II–VI ones and 0.9 in ZnO, so it can close a narrow gap that is really open. An alloy's small cell can split its top valence bands without any strain, which lifts its valence edge. The small cell also mixes the valleys, so the conduction edge can lie 0.3 eV above the cell's lowest level, and is then uncertain by about 0.1.", "definition": "A barrier is the step in energy that a carrier meets in passing from the first layer into the second, as the mean of the superlattice's two interfaces. For electrons it is the second layer's conduction edge less the first's, and for holes the first layer's valence edge less the second's.", "barriers_eV": {"HSE06": {"electrons": 0.314, "holes": 0.172}, "HSE06 with spin–orbit coupling": {"electrons": 0.314, "holes": 0.173}}, "alignment_as_calculated": "of type I, with both carriers in the first layer, though its smaller barrier is near enough to zero for the method's error to change the type", "first_layer": {"material": "Al0.8125Ga0.1875N", "cell": "one special quasirandom structure of 32 atoms", "unstrained_a_by_Vegards_law_A": 3.117, "mean_strain_in_plane_percent": 0.26, "strain_along_growth_axis_percent": -0.19, "mean_tensile_stress_in_plane_GPa": 0.9, "mean_bond_lengths_A": {"Al–N": 1.892, "Ga–N": 1.943}, "band_gap_eV": {"HSE06": 5.064, "HSE06 with spin–orbit coupling": 5.063}, "HSE06_valleys_above_conduction_edge_eV": {"Γ": [0.0], "U": [1.04, 1.01, 1.03], "K": [1.27], "M": [1.9, 1.79, 1.87]}, "r2SCAN_splitting_of_top_two_valence_bands_by_strain_and_the_cells_low_symmetry_eV": 0.046, "structure_before_relaxing": {"cell_A": [[10.034, 0.0, 0.0], [0.0, 6.258, 0.0], [0.0, -3.129, 5.39]], "symbols": ["Al", "N", "Al", "N", "Al", "N", "Al", "N", "Ga", "N", "Al", "N", "Ga", "N", "Al", "N", "Al", "N", "Al", "N", "Al", "N", "Ga", "N", "Al", "N", "Al", "N", "Al", "N", "Al", "N"], "positions_A": [[1.254, -0.0, 1.797], [3.136, -0.0, 1.797], [3.763, 1.564, 0.898], [0.627, 1.564, 0.898], [1.254, -1.564, 4.492], [3.136, -1.564, 4.492], [3.763, -0.0, 3.594], [0.627, -0.0, 3.594], [1.254, 3.129, 1.797], [3.136, 3.129, 1.797], [3.763, 4.694, 0.898], [0.627, 4.694, 0.898], [1.254, 1.564, 4.492], [3.136, 1.564, 4.492], [3.763, 3.129, 3.594], [0.627, 3.129, 3.594], [6.271, -0.0, 1.797], [8.153, -0.0, 1.797], [8.78, 1.564, 0.898], [5.644, 1.564, 0.898], [6.271, -1.564, 4.492], [8.153, -1.564, 4.492], [8.78, -0.0, 3.594], [5.644, -0.0, 3.594], [6.271, 3.129, 1.797], [8.153, 3.129, 1.797], [8.78, 4.694, 0.898], [5.644, 4.694, 0.898], [6.271, 1.564, 4.492], [8.153, 1.564, 4.492], [8.78, 3.129, 3.594], [5.644, 3.129, 3.594]]}, "structure_after_relaxing": {"cell_A": [[10.034, 0.0, 0.0], [0.0, 6.258, 0.0], [0.0, -3.129, 5.389]], "symbols": ["Al", "N", "Al", "N", "Al", "N", "Al", "N", "Ga", "N", "Al", "N", "Ga", "N", "Al", "N", "Al", "N", "Al", "N", "Al", "N", "Ga", "N", "Al", "N", "Al", "N", "Al", "N", "Al", "N"], "positions_A": [[1.252, 0.002, 1.79], [3.156, -0.001, 1.79], [3.76, 1.56, 0.897], [0.624, 1.53, 0.882], [1.252, -1.569, 4.494], [3.156, -1.569, 4.489], [3.756, -0.006, 3.59], [0.683, -0.033, 3.577], [1.244, 3.13, 1.795], [3.205, 3.13, 1.793], [3.772, 4.697, 0.903], [0.601, 4.73, 0.921], [1.258, 1.573, 4.493], [3.216, 1.568, 4.489], [3.772, 3.135, 3.594], [0.601, 3.165, 3.615], [6.247, 0.001, 1.794], [8.136, 0.003, 1.755], [8.754, 1.562, 0.898], [5.655, 1.564, 0.901], [6.247, -1.566, 4.492], [8.136, -1.597, 4.509], [8.759, -0.003, 3.592], [5.658, -0.004, 3.594], [6.255, 3.127, 1.794], [8.161, 3.125, 1.791], [8.74, 4.695, 0.9], [5.665, 4.693, 0.904], [6.243, 1.564, 4.489], [8.139, 1.595, 4.505], [8.741, 3.131, 3.594], [5.665, 3.131, 3.593]]}}, "second_layer": {"material": "AlN", "cell": "four atoms", "unstrained_a_by_Vegards_law_A": 3.102, "mean_strain_in_plane_percent": 0.91, "strain_along_growth_axis_percent": -0.53, "mean_tensile_stress_in_plane_GPa": 3.9, "mean_bond_lengths_A": {"Al–N": 1.896}, "band_gap_eV": {"HSE06": 5.55, "HSE06 with spin–orbit coupling": 5.55}, "HSE06_valleys_above_conduction_edge_eV": {"Γ": [-0.0], "U": [0.73, 0.7, 0.73], "K": [0.79], "M": [1.62, 1.52, 1.62]}, "r2SCAN_splitting_of_top_two_valence_bands_eV": 0.109, "structure_before_relaxing": {"cell_A": [[5.017, 0.0, 0.0], [0.0, 3.129, 0.0], [0.0, -1.564, 2.672]], "symbols": ["Al", "N", "Al", "N"], "positions_A": [[1.254, -0.0, 1.781], [3.136, -0.0, 1.781], [3.763, 1.564, 0.891], [0.627, 1.564, 0.891]]}, "structure_after_relaxing": {"cell_A": [[5.017, 0.0, 0.0], [0.0, 3.129, 0.0], [0.0, -1.564, 2.672]], "symbols": ["Al", "N", "Al", "N"], "positions_A": [[1.241, 0.0, 1.779], [3.149, -0.0, 1.774], [3.75, 1.564, 0.893], [0.64, 1.564, 0.898]]}}, "superlattice_before_relaxing": {"cell_A": [[10.034, 0.0, 0.0], [0.0, 6.258, 0.0], [0.0, 0.0, 21.465]], "symbols": ["Al", "N", "Al", "N", "Al", "N", "Al", "N", "Ga", "N", "Al", "N", "Ga", "N", "Al", "N", "Al", "N", "Al", "N", "Al", "N", "Ga", "N", "Al", "N", "Al", "N", "Al", "N", "Al", "N", "Al", "N", "Al", "N", "Al", "N", "Al", "N", "Ga", "N", "Al", "N", "Ga", "N", "Al", "N", "Al", "N", "Al", "N", "Al", "N", "Ga", "N", "Al", "N", "Al", "N", "Al", "N", "Al", "N", "Al", "N", "Al", "N", "Al", "N", "Al", "N", "Al", "N", "Al", "N", "Al", "N", "Al", "N", "Al", "N", "Al", "N", "Al", "N", "Al", "N", "Al", "N", "Al", "N", "Al", "N", "Al", "N", "Al", "N", "Al", "N", "Al", "N", "Al", "N", "Al", "N", "Al", "N", "Al", "N", "Al", "N", "Al", "N", "Al", "N", "Al", "N", "Al", "N", "Al", "N", "Al", "N", "Al", "N", "Al", "N"], "positions_A": [[1.252, 0.002, 1.79], [3.156, 6.257, 1.79], [3.76, 1.56, 0.897], [0.624, 1.53, 0.882], [1.252, 4.689, 4.494], [3.156, 4.689, 4.489], [3.756, 6.252, 3.59], [0.683, 6.225, 3.577], [1.244, 3.13, 1.795], [3.205, 3.13, 1.793], [3.772, 4.697, 0.903], [0.601, 4.73, 0.921], [1.258, 1.573, 4.493], [3.216, 1.568, 4.489], [3.772, 3.135, 3.594], [0.601, 3.165, 3.615], [6.247, 0.001, 1.794], [8.136, 0.003, 1.755], [8.754, 1.562, 0.898], [5.655, 1.564, 0.901], [6.247, 4.692, 4.492], [8.136, 4.661, 4.509], [8.759, 6.255, 3.592], [5.658, 6.254, 3.594], [6.255, 3.127, 1.794], [8.161, 3.125, 1.791], [8.74, 4.695, 0.9], [5.665, 4.693, 0.904], [6.243, 1.564, 4.489], [8.139, 1.595, 4.505], [8.741, 3.131, 3.594], [5.665, 3.131, 3.593], [1.252, 3.13, 7.178], [3.156, 3.128, 7.178], [3.76, 4.689, 6.286], [0.624, 4.659, 6.27], [1.252, 1.56, 9.883], [3.156, 1.56, 9.878], [3.756, 3.123, 8.979], [0.683, 3.096, 8.966], [1.244, 0.001, 7.183], [3.205, 0.001, 7.182], [3.772, 1.568, 6.292], [0.601, 1.601, 6.309], [1.258, 4.702, 9.882], [3.216, 4.697, 9.878], [3.772, 0.006, 8.983], [0.601, 0.036, 9.004], [6.247, 3.13, 7.182], [8.136, 3.132, 7.144], [8.754, 4.691, 6.286], [5.655, 4.693, 6.29], [6.247, 1.563, 9.88], [8.136, 1.532, 9.898], [8.759, 3.126, 8.981], [5.658, 3.126, 8.982], [6.255, 6.256, 7.182], [8.161, 6.254, 7.179], [8.74, 1.566, 6.288], [5.665, 1.564, 6.293], [6.243, 4.693, 9.878], [8.139, 4.724, 9.893], [8.741, 0.002, 8.982], [5.665, 0.002, 8.982], [1.241, -0.0, 12.556], [3.149, -0.0, 12.551], [3.75, 1.564, 11.67], [0.64, 1.564, 11.675], [1.241, 4.694, 15.228], [3.149, 4.694, 15.223], [3.75, -0.0, 14.342], [0.64, -0.0, 14.347], [1.241, 3.129, 17.9], [3.149, 3.129, 17.895], [3.75, 4.694, 17.014], [0.64, 4.694, 17.019], [1.241, 1.564, 20.573], [3.149, 1.564, 20.568], [3.75, 3.129, 19.686], [0.64, 3.129, 19.691], [1.241, 3.129, 12.556], [3.149, 3.129, 12.551], [3.75, 4.694, 11.67], [0.64, 4.694, 11.675], [1.241, 1.564, 15.228], [3.149, 1.564, 15.223], [3.75, 3.129, 14.342], [0.64, 3.129, 14.347], [1.241, -0.0, 17.9], [3.149, -0.0, 17.895], [3.75, 1.564, 17.014], [0.64, 1.564, 17.019], [1.241, 4.694, 20.573], [3.149, 4.694, 20.568], [3.75, -0.0, 19.686], [0.64, -0.0, 19.691], [6.258, -0.0, 12.556], [8.166, -0.0, 12.551], [8.767, 1.564, 11.67], [5.657, 1.564, 11.675], [6.258, 4.694, 15.228], [8.166, 4.694, 15.223], [8.767, -0.0, 14.342], [5.657, -0.0, 14.347], [6.258, 3.129, 17.9], [8.166, 3.129, 17.895], [8.767, 4.694, 17.014], [5.657, 4.694, 17.019], [6.258, 1.564, 20.573], [8.166, 1.564, 20.568], [8.767, 3.129, 19.686], [5.657, 3.129, 19.691], [6.258, 3.129, 12.556], [8.166, 3.129, 12.551], [8.767, 4.694, 11.67], [5.657, 4.694, 11.675], [6.258, 1.564, 15.228], [8.166, 1.564, 15.223], [8.767, 3.129, 14.342], [5.657, 3.129, 14.347], [6.258, -0.0, 17.9], [8.166, -0.0, 17.895], [8.767, 1.564, 17.014], [5.657, 1.564, 17.019], [6.258, 4.694, 20.573], [8.166, 4.694, 20.568], [8.767, -0.0, 19.686], [5.657, -0.0, 19.691]]}, "superlattice_after_relaxing": {"cell_A": [[10.034, 0.0, 0.0], [0.0, 6.258, 0.0], [0.0, 0.0, 21.465]], "symbols": ["Al", "N", "Al", "N", "Al", "N", "Al", "N", "Ga", "N", "Al", "N", "Ga", "N", "Al", "N", "Al", "N", "Al", "N", "Al", "N", "Ga", "N", "Al", "N", "Al", "N", "Al", "N", "Al", "N", "Al", "N", "Al", "N", "Al", "N", "Al", "N", "Ga", "N", "Al", "N", "Ga", "N", "Al", "N", "Al", "N", "Al", "N", "Al", "N", "Ga", "N", "Al", "N", "Al", "N", "Al", "N", "Al", "N", "Al", "N", "Al", "N", "Al", "N", "Al", "N", "Al", "N", "Al", "N", "Al", "N", "Al", "N", "Al", "N", "Al", "N", "Al", "N", "Al", "N", "Al", "N", "Al", "N", "Al", "N", "Al", "N", "Al", "N", "Al", "N", "Al", "N", "Al", "N", "Al", "N", "Al", "N", "Al", "N", "Al", "N", "Al", "N", "Al", "N", "Al", "N", "Al", "N", "Al", "N", "Al", "N", "Al", "N", "Al", "N"], "positions_A": [[1.253, -0.002, 1.779], [3.159, 6.258, 1.792], [3.76, 1.562, 0.903], [0.622, 1.529, 0.883], [1.255, 4.689, 4.491], [3.159, 4.69, 4.488], [3.76, 6.252, 3.589], [0.686, 6.222, 3.569], [1.246, 3.137, 1.782], [3.207, 3.131, 1.797], [3.761, 4.698, 0.9], [0.619, 4.734, 0.872], [1.261, 1.572, 4.486], [3.22, 1.568, 4.487], [3.775, 3.136, 3.595], [0.604, 3.168, 3.607], [6.248, -0.0, 1.794], [8.139, 0.0, 1.743], [8.755, 1.566, 0.894], [5.66, 1.565, 0.907], [6.25, 4.693, 4.491], [8.139, 4.662, 4.507], [8.763, 6.254, 3.585], [5.663, 6.255, 3.593], [6.256, 3.131, 1.796], [8.165, 3.13, 1.789], [8.754, 4.693, 0.89], [5.66, 4.694, 0.905], [6.247, 1.565, 4.488], [8.144, 1.595, 4.501], [8.744, 3.132, 3.591], [5.668, 3.132, 3.594], [1.254, 3.13, 7.176], [3.159, 3.128, 7.173], [3.762, 4.689, 6.283], [0.627, 4.659, 6.268], [1.255, 1.562, 9.887], [3.159, 1.56, 9.866], [3.76, 3.122, 8.971], [0.686, 3.095, 8.963], [1.248, 0.0, 7.186], [3.208, 0.001, 7.178], [3.775, 1.568, 6.288], [0.604, 1.599, 6.306], [1.262, 4.695, 9.891], [3.22, 4.695, 9.868], [3.776, 0.005, 8.977], [0.605, 0.033, 9.013], [6.25, 3.13, 7.178], [8.139, 3.131, 7.142], [8.757, 4.691, 6.284], [5.657, 4.693, 6.288], [6.249, 1.563, 9.875], [8.14, 1.529, 9.899], [8.763, 3.125, 8.981], [5.663, 3.125, 8.977], [6.258, 6.255, 7.179], [8.165, 6.254, 7.178], [8.744, 1.566, 6.286], [5.669, 1.564, 6.29], [6.246, 4.693, 9.874], [8.145, 4.726, 9.897], [8.744, 0.001, 8.981], [5.67, 0.002, 8.977], [1.238, 0.004, 12.567], [3.146, -0.001, 12.548], [3.748, 1.563, 11.664], [0.641, 1.566, 11.674], [1.238, 4.693, 15.231], [3.146, 4.693, 15.224], [3.747, 0.0, 14.342], [0.638, 0.003, 14.356], [1.239, 3.129, 17.903], [3.146, 3.129, 17.9], [3.747, 4.693, 17.016], [0.637, 4.693, 17.021], [1.238, 1.561, 20.569], [3.146, 1.565, 20.579], [3.746, 3.129, 19.693], [0.639, 3.13, 19.694], [1.239, 3.124, 12.568], [3.146, 3.129, 12.548], [3.761, 4.693, 11.673], [0.622, 4.691, 11.725], [1.239, 1.565, 15.236], [3.147, 1.565, 15.225], [3.747, 3.128, 14.341], [0.637, 3.126, 14.355], [1.239, 0.001, 17.898], [3.147, 0.0, 17.899], [3.748, 1.565, 17.017], [0.637, 1.566, 17.023], [1.239, 4.699, 20.564], [3.146, 4.694, 20.577], [3.746, 0.001, 19.691], [0.637, 0.001, 19.683], [6.256, 0.002, 12.556], [8.161, 0.002, 12.562], [8.764, 1.56, 11.674], [5.651, 1.564, 11.669], [6.254, 4.693, 15.229], [8.162, 4.693, 15.226], [8.763, 0.001, 14.349], [5.653, 0.0, 14.347], [6.254, 3.129, 17.905], [8.162, 3.129, 17.897], [8.763, 4.693, 17.016], [5.654, 4.693, 17.021], [6.255, 1.565, 20.579], [8.161, 1.567, 20.566], [8.763, 3.129, 19.686], [5.653, 3.129, 19.696], [6.256, 3.126, 12.554], [8.162, 3.125, 12.554], [8.754, 4.696, 11.68], [5.662, 4.693, 11.674], [6.254, 1.564, 15.23], [8.161, 1.565, 15.228], [8.763, 3.128, 14.345], [5.654, 3.128, 14.346], [6.254, 0.0, 17.904], [8.161, 0.0, 17.897], [8.763, 1.565, 17.017], [5.654, 1.565, 17.022], [6.255, 4.694, 20.578], [8.159, 4.692, 20.564], [8.763, 0.001, 19.687], [5.653, 0.001, 19.696]]}, "run_times": ["r²SCAN+rVV10 relaxation of a strained layer in VASP, 2 runs (4 to 32 atoms): 147 to 806 s each on 16 vCPUs (AMD EPYC).", "r²SCAN and HSE06 levels of a strained layer in VASP, 2 runs (4 to 32 atoms): 87 to 1,236 s each on 16 vCPUs (AMD EPYC).", "r²SCAN levels of a strained layer, without and with spin–orbit coupling, in VASP, 2 runs (4 to 32 atoms): 29 to 535 s each on 16 vCPUs (AMD EPYC).", "r²SCAN relaxation of the superlattice in VASP (128 atoms): 1,050 s on 60 vCPUs (AMD EPYC)."]}